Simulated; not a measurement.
{"fragment": "SiHI2", "formula": "SiHI2", "face": "CoSi₂(111)", "about": "Part of a network of reactions for the thermal atomic layer deposition of CoSi2 on itself. The slab was cut from the crystal at rev-vdW-DF2's lattice (a = 5.349 Å), and is 10.7 Å thick, with its lowest 50% of atoms held and Si outermost. In rev-vdW-DF2 it had the lowest surface energy of 18 endings of 9 low-index faces that aren't polar, each in its smallest cell, at chemical potentials midway between those of the film's equilibria with its two neighbouring solids. In rev-vdW-DF2's tests of this slab with Cl, CO and an adatom, a finer k-mesh than the energies' moved an energy of adsorption by up to 0.02 eV (1.6%), a wider cell (where the site was the same) by 0.01 eV (1.2%), and more held layers by 0.09 eV (7.5%), where the percentages are of those energies' mean size.", "method": "Plane-wave PAW DFT. rev-vdW-DF2 made the structures and vibrations, from starts that learned potentials proposed, and r²SCAN+rVV10, optB88-vdW and RPBE are single points on those structures. optB88-vdW is close kin to rev-vdW-DF2, so their agreement shows little, and RPBE has no dispersion, so it binds large fragments too weakly. A star marks what is adsorbed. Each fragment is alone in its cell on a clean face, where a film that grows is crowded and rough. Energies are electronic, with no zero-point energy unless they say so. The slab is Co36Si72, with its lowest 54 atoms held, in a cell of 1.12 nm² by 27.5 Å, with a dipole correction. Its k-mesh is 2×2 shifted for structures and 3×3 shifted for energies, which are extrapolated from a Gaussian smearing of 0.2 eV. Each energy had a search for lower electronic states. rev-vdW-DF2's also tested for a magnet, and the other methods have spin only where it found one. Free molecules and solids were relaxed in rev-vdW-DF2 too, in cells and meshes of their own, and each method has one cutoff for them and the slab. Atoms count as bonded within 1.22 times the sum of their covalent radii plus 0.1 Å, and hollows of different stacking aren't told apart. Wavenumbers are with the slab held still, so by the reduced mass the stretch of a bond to one of its atoms is too low, by up to about half where that atom is much the lighter.", "search": "The learned potential PET-MAD relaxed 112 starts, which were made by docking it at random sites. It then tried 64 changes to the lowest. Another learned potential relaxed 144 more starts. DFT relaxed 6 of the proposed structures.", "known_errors": ["Against 9 binding energies of H, O and small molecules on Ru, Rh and Ir, derived from measurements, the mean absolute error was 0.33 eV (29% of the mean size) in rev-vdW-DF2, 0.49 (43%) in r²SCAN+rVV10, 0.33 (29%) in optB88-vdW and 0.29 (25%) in RPBE. In rev-vdW-DF2, all of them were too strong. RPBE's error is mostly that of NH₃ and two alkanes, which it binds too weakly or not at all. In rev-vdW-DF2, 7 differences between them of over 0.2 eV (0.61 on average) were 25% off, and 100% had the right sign. So rev-vdW-DF2 missed our pass mark (0.2 eV and 25%, with differences under 50% off and 85% right in sign). Trends between faces are barely tested. No measured case had a halogen, a precursor or a large ligand, or was on Mo or a compound.", "A random 75 early fragments were searched again, about three times as hard and from another seed. In rev-vdW-DF2 that found a state over 0.1 eV lower (3% of a mean formation energy) in 6 of them, by at most 0.8 eV. The larger ones among them had had about 50 to 65 starts on PET-MAD, where later ones have 112."], "first_starts_that_became_something_else_on_PET-MAD": {"SiHI* + I*": 15, "H* + 2 I* + Si*": 1, "SiI* + H* + I*": 1}, "formation_energy_eV": {"reaction": "2 HI(g) + SiH4(g) → SiHI2* + 2.5 H2(g)", "rev-vdW-DF2": -2.69, "r²SCAN+rVV10": -2.85, "optB88-vdW": -2.69, "RPBE": -1.65, "range": "1.20 eV, 49% of their mean size (0.16 eV without RPBE)", "signs": "agree"}, "in_rev-vdW-DF2": {"bonded": "Si to 1 Co and 2 Si", "bonds_to_the_slab_Å": {"Si2–Co(s)": [2.29], "Si2–Si(s)": [2.82, 2.82]}, "own_bonds_Å": {"I1–Si2": 2.54, "Si2–H3": 1.5, "Si2–I4": 2.54}, "bader_charge_e": -0.09, "bader_charges_e": {"I1": -0.44, "Si2": 1.41, "H3": -0.62, "I4": -0.44}, "work_function_eV": {"clean": 5.15, "with_it": 5.41}, "d_band_centre_of_the_bonded_atoms_when_clean_eV": -1.26, "largest_move_of_a_slab_atom_Å": 0.2, "wavenumbers_cm-1": "7 19 32 60 67 92 219 303 321 677 695 2090", "poses_and_their_eV_above_it_on_the_structures_mesh": [["Si to 1 Co and 2 Si", 0.0], ["Si to 1 Co and 2 Si; I to 1 Si", 0.0]], "structure_Å": "I1 0.00 0.00 3.07; Si2 -1.84 -1.21 1.81; H3 -3.05 -0.51 2.35; I4 -1.98 -3.41 3.07; Co(s) -1.64 -1.33 -0.47; Si(s) -3.59 -2.46 -0.02; Si(s) -1.63 0.93 -0.02"}, "doubts": ["Some of these results are doubtful; see the notes after them."], "notes_on_the_results": {"doubts": ["In DFT 2 of its 6 starts didn't stay whole, and the lowest of those became SiHI* + I*, so this minimum may be a high and short-lived one, whose energy is no guide to how strongly the face binds it."]}, "run_times": ["a search for a fragment's poses with the learned potential PET-MAD (112 atoms): 937 s on 16 vCPUs (AMD EPYC).", "relaxations with a learned potential, and not DFT (112 atoms): 17 s on one shared H100.", "rev-vdW-DF2 relaxation of a slab, 7 runs (108 to 112 atoms): 32 to 362 s each on 16 vCPUs (AMD EPYC).", "rev-vdW-DF2 single point on a slab, with a search for lower electronic states, 4 runs (108 to 112 atoms): 19 to 491 s each on 16 vCPUs (AMD EPYC).", "r²SCAN+rVV10 single point on a slab, with a search for lower electronic states, 2 runs (108 to 112 atoms): 115 to 253 s each on 16 vCPUs (AMD EPYC).", "optB88-vdW single point on a slab, with a search for lower electronic states, 2 runs (108 to 112 atoms): 45 to 80 s each on 16 vCPUs (AMD EPYC).", "RPBE single point on a slab, with a search for lower electronic states, 2 runs (108 to 112 atoms): 34 to 92 s each on 16 vCPUs (AMD EPYC).", "rev-vdW-DF2 force constants of an adsorbate by finite differences in the DFT code (112 atoms): 461 s on 16 vCPUs (AMD EPYC)."]}